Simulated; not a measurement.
{"formula": "Cu2GeTe2", "space_group": "C2/c", "property": "Bader charges", "method": {"name": "r²SCAN+rVV10, with Bader's analysis of the density", "program": "our DFT code", "known_error": "In our tests on over 100 crystals, our DFT code's and VASP's mean charges of an element differed by 0.01 e in the median, and by about 0.3 e at most, in perchlorates, where our DFT code's match a calculation with all the electrons."}, "notes": ["A Bader charge is not an oxidation state: in a salt it's usually smaller, and in an alloy it also counts how the atoms share the space.", "Our own script averages the atoms' charges, and gives any maximum of the density on a bond between two like atoms of a non-metal or metalloid to those atoms.", "Electrons between the atoms, as in an electride, count as an atom's unless the density has a maximum there.", "The values leave out spin–orbit coupling.", "The remaining notes are on the crystal's structure and ground state.", "r²SCAN+rVV10 puts Cu's and Ag's filled d levels too high, so such a compound's gap is typically 0.6 to 1.1 eV too narrow, and can close."], "values": {"mean_charges_e": {"Cu": 0.16, "Ge": 0.36, "Te": -0.34}, "mean_basin_volumes_Å3": {"Cu": 14.8, "Ge": 19.5, "Te": 34.8}}, "structure": {"cell": {"a": 8.145, "b": 12.682, "c": 5.893, "beta": 128.71}, "sites": [["Cu", "8f", 0.1797, 0.0223, 0.0855], ["Ge", "4e", 0, 0.4043, 0.25], ["Te", "4e", 0, 0.1389, 0.25], ["Te", "4e", 0, 0.6314, 0.25]], "relaxed_in": "r²SCAN+rVV10", "starting_structure": "a calculated one from the Alexandria database"}, "ground_state": {"method": "r²SCAN+rVV10", "program": "our DFT code", "energy_above_hull_meV_per_atom": 133, "magnetic_order": "none"}, "run_times": {"this_property": ["Our DFT code, r²SCAN+rVV10 single point with Bader charges (10 atoms, 384 k-points): 36 s on 16 vCPUs (Intel Xeon)."]}}